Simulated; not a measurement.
{"formula": "Ag2AlF5", "space_group": "Cmcm", "property": "spin–orbit splittings at the band edges", "method": {"name": "r²SCAN with spin–orbit coupling", "program": "dft", "known_error": "In our tests on 11 semiconductors with no atom heavier than tellurium, r²SCAN's split-off energies were typically 5% under the measured ones (in Carrier and Wei, arXiv:cond-mat/0403409), while its gaps are usually too narrow, and its spin splittings have had only one test against measurement (Sakano et al., arXiv:1205.3005)."}, "notes": ["The bands, and so the gap, were made self-consistent with spin–orbit coupling, with no atom moved.", "The crystal has an inversion, which with time reversal keeps every level twofold, so no band's spins are split.", "Coordinates of k are in the reciprocal axes of the conventional cell.", "The remaining notes are on the crystal's structure and ground state.", "r²SCAN puts Cu's and Ag's filled d levels too high, so such a compound's gap is typically 1 to 2 eV too narrow, and can close."], "caution": "The crystal's structure or ground state is in some doubt; see the notes after the results.", "structure": {"cell": {"a": 3.657, "b": 12.526, "c": 9.961}, "sites": [["Ag", "8f", 0, 0.1293, 0.102], ["Al", "4c", 0, 0.85, 0.25], ["F", "4c", 0, 0.344, 0.25], ["F", "8f", 0, 0.0509, 0.6224], ["F", "8f", 0, 0.2523, 0.6213]], "relaxed_in": "r²SCAN", "starting_structure": "a calculated one from the Alexandria database"}, "values": {"r²SCAN_gap_without_the_coupling_eV": 1.95, "r²SCAN_gap_with_the_coupling_eV": 1.91, "valence_top_at": "near k = (0.5, 0, 0)", "conduction_bottom_at": "Γ", "valence_spin_splitting_meV": 0, "valence_spin_splitting_coefficient_α_eV_Å": 0, "conduction_spin_splitting_meV": 0, "conduction_spin_splitting_coefficient_α_eV_Å": 0}, "ground_state": {"method": "r²SCAN", "program": "dft", "energy_above_hull_meV_per_atom": 46, "magnetic_order": "none"}, "notes_on_the_results": {"notes": ["Without the coupling, neither edge is a threefold level that lies clear of the other bands, so no split-off energy is given.", "The remaining notes are on the crystal's structure and ground state.", "The crystal lies 46 meV per atom above another structure of this formula, one from Alexandria in space group Immm."]}, "run_times": {"this_property": ["r²SCAN+SOC single point with band energies (16 atoms, 40 k-points, with a search for the band edges over many further k-points): 16 s on 16 vCPUs (AMD EPYC)."]}}